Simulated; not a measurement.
{"formula": "Ag2AuSbTe4", "space_group": "P2/m", "property": "band gap", "method": {"name": "HSE06, without phonons or spin–orbit coupling, but for the values that name the coupling", "program": "dft", "known_error": "In our tests HSE06 closed several narrow gaps, of up to 0.3 eV, and an optical one of 0.75 eV. A zero can also be false where the real crystal has a lower symmetry."}, "notes": ["The calculation keeps the crystal's symmetry, so it could miss a gap that needs orbitals or charges to order, or atoms to pair."], "structure": {"cell": {"a": 7.257, "b": 4.191, "c": 7.364, "beta": 109.98}, "sites": [["Ag", "1a", 0, 0, 0], ["Ag", "1e", 0.5, 0.5, 0], ["Au", "1f", 0, 0.5, 0.5], ["Sb", "1g", 0.5, 0, 0.5], ["Te", "2m", 0.2732, 0, 0.7803], ["Te", "2n", 0.2114, 0.5, 0.2668]], "relaxed_in": "r²SCAN+rVV10", "starting_structure": "a calculated one from the Alexandria database"}, "values": {"band_gap_eV": 0.0, "band_gap_with_spin_orbit_eV": 0.0}, "ground_state": {"method": "r²SCAN+rVV10", "program": "dft", "energy_above_hull_meV_per_atom": 37, "band_gap_eV": 0.0, "band_gap_with_spin_orbit_eV": 0.0, "magnetic_order": "none"}, "notes_on_the_results": {"notes": ["When HSE06 is made self-consistent with spin–orbit coupling, there is still no gap."]}, "run_times": {"this_property": ["HSE06 single point with band energies (8 atoms, 80 k-points, bands at 11 k-points): 30 s on 16 vCPUs (AMD EPYC).", "HSE06 single point (8 atoms, 80 k-points): 23 s on 16 vCPUs (AMD EPYC).", "r²SCAN+SOC single point with band energies (8 atoms, 120 k-points, with a search for the band edges over many further k-points): 23 s on 16 vCPUs (AMD EPYC).", "HSE06+SOC single point with band energies (8 atoms, 80 k-points, bands at 4 k-points): 2.3 min on 32 vCPUs (AMD EPYC).", "r²SCAN single point (8 atoms, 48 k-points): 9 s on 4 vCPUs (AMD EPYC).", "r²SCAN single point (8 atoms, 420 k-points): 11 s on 16 vCPUs (AMD EPYC).", "r²SCAN single point with band energies (8 atoms, 240 k-points, bands at 299 k-points): 17 s on 16 vCPUs (AMD EPYC).", "Together these used 1.7 vCPU-hours."]}}